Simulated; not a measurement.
{"material": "amorphous AlGaO₃ on monolayer MoTe₂", "family": "amorphous insulators on monolayer channels", "design": {"channel": "MoTe2", "host": "Al", "guest": "Ga", "share": 0.5, "nitrogen": 0}, "what": "one periodic stack of amorphous AlGaO₃ and monolayer MoTe₂, with two interfaces", "formula": "Al34Ga34Mo12H8O106Te24", "method": "A stack is periodic, with one perfect trigonal prismatic sheet of 12 formula units between the two faces of a film of the insulator. The film was melted and quenched alone by the learned potential PET-MAD, with every mass set to 25 u, and four hydrogens on each face, which extra anions balance (two H₂O in an oxide). Restraints kept it within 21 Å, the anions apart, and each hydrogen on an anion near its face. That potential, with D3's dispersion, laid the sheet on the film and set the stack's height. Then r²SCAN+rVV10 relaxed its atoms for up to about eight steps at Γ, and r²SCAN at one other k-point lined up the sheet and the film's middle by the potentials at their atoms. The insulator's edges are medians over 6 cells of the glass alone, which PET-MAD quenched and r²SCAN relaxed. They are from PBE0 with 1/ε∞ of exact exchange, in one snapshot of PET-MAD's zero-point and 300 K vibrations. The sheet is cut from the 2H crystal, as r²SCAN+rVV10 relaxes that. Its edges are the free sheet's in HSE06, each moved as spin–orbit coupling moves r²SCAN's. The code is our DFT code, but for the crystal, the spin–orbit shifts and the glass's ε∞, which are VASP's.", "check_against_measurements": {"summary": "This method failed its check, against 20 barriers for holes by photoemission on MoS₂ and WS₂ of one or more layers. A change of insulator was 1.31 eV off (root mean square), where 0.5 was allowed and predicting no change gives 1.28. The values were 1.0 eV off, and the worst, one each of TiO₂ and ZnO, 2.5 eV. Three changes of channel on silica were 0.95 eV off, against 0.57. Six conduction edges by internal photoemission were from 0.4 eV too low to 1.4 eV too high. These figures are from before hydrogen was tethered to the anions in the melt. The channel's gap, which the barrier for electrons subtracts, is unchecked, as are the density, the permittivity and the bonds.", "properties": {}}, "caveats": ["The barriers rest on the dipoles of the film's faces, which the potential and the assumed amount of hydrogen set, and the standard errors leave that out. The potential feels no long-range field, and nothing keeps a film unpolarised. So a stack's barriers are for the film's middle, between faces whose own can differ by 2 eV. An insulator that is grown on a sheet may meet it quite differently, and its screening of the sheet's gap isn't included.", "A stack has a gap if r²SCAN gives it over 0.3 eV at its one k-point. The others are averaged in, and the mean is unsound if they are the majority.", "By our own rule, a cell is partly crystallised if its cations' strongest Bragg peak is over half a perfect crystal's. Glassy ones have 0.15 to 0.4 of it, and some lie between.", "The hybrid's gaps of these glasses can miss those of real films by about 2 eV either way. Silica's is 9.9 eV against a measured 8.9 (Afanas'ev and Stesmans, 2000).", "The quick quench leaves defects in some films, such as molecules of water, or silicon with under four anions."], "this_stack": {"electron_barrier_ev": 0.551, "hole_barrier_ev": 3.901, "r2scan_gap_at_one_k_point_ev": 1.42}, "mean_of_all_stacks": {"electron_barrier_ev": 0.5, "hole_barrier_ev": 3.954, "percent_with_a_gap": 100.0}, "partly_crystallised": false, "strongest_bragg_peak_of_the_cations": 0.157, "closest_pair_across_without_hydrogen": {"atoms": "Te–Al", "angstrom": 2.96}, "hydrogens_on_no_anion": 0, "oxygens_with_two_or_more_hydrogens": 0, "quench_ps": 15.0, "structure_from_learned_potential": {"lattice_angstrom": [[12.271, 0.0, 0.0], [-6.135, 10.627, 0.0], [0.0, 0.0, 26.34]], "sites_fractional": [["Mo", 0.2263, 0.6955, 0.0615], ["Te", 0.891, 0.3613, 0.9949], ["Te", 0.8939, 0.3648, 0.1308], ["Mo", 0.3917, 0.0291, 0.0631], ["Te", 0.0589, 0.6968, 0.9939], ["Te", 0.0596, 0.6947, 0.1295], ["Mo", 0.2282, 0.1958, 0.0615], ["Te", 0.8964, 0.8684, 0.998], ["Te", 0.8933, 0.8638, 0.1318], ["Mo", 0.3946, 0.5303, 0.0617], ["Te", 0.0594, 0.1955, 0.994], ["Te", 0.065, 0.1985, 0.1301], ["Mo", 0.56, 0.8633, 0.0633], ["Te", 0.2261, 0.528, 0.9932], ["Te", 0.2277, 0.5291, 0.1297], ["Mo", 0.5598, 0.3638, 0.0632], ["Te", 0.2263, 0.0276, 0.9937], ["Te", 0.2262, 0.0309, 0.1316], ["Mo", 0.7267, 0.6969, 0.0633], ["Te", 0.3947, 0.363, 0.9937], ["Te", 0.3926, 0.3635, 0.1305], ["Mo", 0.8947, 0.0332, 0.0646], ["Te", 0.563, 0.6994, 0.9939], ["Te", 0.5597, 0.6957, 0.1312], ["Mo", 0.7255, 0.1975, 0.0648], ["Te", 0.3938, 0.8636, 0.9941], ["Te", 0.3915, 0.8613, 0.1307], ["Mo", 0.8918, 0.5298, 0.0621], ["Te", 0.5596, 0.1958, 0.9955], ["Te", 0.557, 0.1962, 0.132], ["Mo", 0.0617, 0.8645, 0.0635], ["Te", 0.7252, 0.53, 0.9943], ["Te", 0.7267, 0.5306, 0.1315], ["Mo", 0.06, 0.3627, 0.0622], ["Te", 0.7275, 0.0336, 0.997], ["Te", 0.7259, 0.03, 0.1327], ["O", 0.0413, 0.1432, 0.6858], ["O", 0.2972, 0.5317, 0.829], ["Ga", 0.1691, 0.6051, 0.599], ["Ga", 0.3696, 0.3354, 0.5011], ["O", 0.1565, 0.7614, 0.8662], ["Al", 0.7421, 0.3572, 0.3052], ["O", 0.0547, 0.754, 0.2495], ["O", 0.0642, 0.5129, 0.2449], ["O", 0.3201, 0.9936, 0.593], ["O", 0.4111, 0.2903, 0.3356], ["O", 0.1654, 0.2408, 0.6072], ["O", 0.2566, 0.2012, 0.7913], ["Ga", 0.9159, 0.9957, 0.7107], ["Al", 0.0498, 0.9429, 0.8069], ["O", 0.8533, 0.1728, 0.7567], ["Al", 0.1557, 0.941, 0.369], ["O", 0.9943, 0.3525, 0.6838], ["Ga", 0.726, 0.4313, 0.4231], ["O", 0.4805, 0.1263, 0.3934], ["Ga", 0.8907, 0.3698, 0.6339], ["Ga", 0.124, 0.8047, 0.4837], ["O", 0.9727, 0.7432, 0.6061], ["O", 0.7587, 0.6922, 0.3508], ["O", 0.2261, 0.5203, 0.373], ["O", 0.3236, 0.4502, 0.4838], ["Ga", 0.6292, 0.3789, 0.5477], ["Al", 0.5475, 0.6071, 0.6177], ["O", 0.9658, 0.4448, 0.788], ["O", 0.5002, 0.6277, 0.5545], ["Al", 0.2008, 0.647, 0.3688], ["O", 0.593, 0.2108, 0.2909], ["Ga", 0.821, 0.2715, 0.806], ["O", 0.6243, 0.5064, 0.6262], ["O", 0.8565, 0.5973, 0.4163], ["Al", 0.6097, 0.9715, 0.3767], ["Ga", 0.2454, 0.1566, 0.8613], ["Al", 0.5526, 0.5909, 0.7775], ["O", 0.2902, 0.8348, 0.4914], ["O", 0.256, 0.3414, 0.3924], ["Al", 0.3909, 0.8149, 0.4494], ["Ga", 0.9641, 0.117, 0.2589], ["Al", 0.7261, 0.0578, 0.8573], ["Al", 0.5134, 0.2301, 0.3448], ["O", 0.4066, 0.2767, 0.4433], ["O", 0.7708, 0.7107, 0.5401], ["O", 0.9024, 0.7917, 0.797], ["O", 0.4981, 0.2707, 0.5944], ["O", 0.4202, 0.1859, 0.8744], ["Ga", 0.6221, 0.7642, 0.6966], ["Al", 0.9651, 0.5493, 0.4002], ["Al", 0.1769, 0.1485, 0.6576], ["O", 0.1866, 0.0824, 0.3919], ["O", 0.5487, 0.9402, 0.4411], ["Ga", 0.3981, 0.265, 0.7511], ["O", 0.2348, 0.5311, 0.7266], ["Ga", 0.7501, 0.6162, 0.284], ["Ga", 0.3691, 0.8981, 0.5555], ["O", 0.537, 0.4486, 0.5238], ["O", 0.7928, 0.767, 0.8941], ["O", 0.4121, 0.4572, 0.6429], ["Al", 0.9703, 0.1647, 0.7969], ["O", 0.3248, 0.794, 0.3895], ["O", 0.9466, 0.2298, 0.2177], ["O", 0.3216, 0.4181, 0.2602], ["Ga", 0.337, 0.6421, 0.7746], ["O", 0.4609, 0.1062, 0.5141], ["O", 0.2676, 0.9495, 0.3274], ["Al", 0.9851, 0.347, 0.2621], ["O", 0.6345, 0.6503, 0.8348], ["O", 0.0206, 0.6365, 0.5142], ["O", 0.8569, 0.31, 0.3045], ["O", 0.11, 0.9055, 0.5304], ["O", 0.9774, 0.355, 0.4901], ["O", 0.0808, 0.8171, 0.4182], ["Al", 0.93, 0.6035, 0.5705], ["Ga", 0.4748, 0.8656, 0.8284], ["O", 0.9157, 0.8544, 0.6862], ["Al", 0.6116, 0.6827, 0.3442], ["O", 0.855, 0.3904, 0.4144], ["O", 0.4866, 0.7493, 0.8667], ["O", 0.4739, 0.6833, 0.657], ["O", 0.674, 0.6549, 0.7307], ["O", 0.722, 0.9361, 0.89], ["O", 0.5198, 0.9138, 0.544], ["Ga", 0.3524, 0.5209, 0.416], ["O", 0.0976, 0.0128, 0.8668], ["Ga", 0.1245, 0.3476, 0.3657], ["O", 0.7349, 0.3347, 0.7698], ["O", 0.519, 0.9621, 0.3248], ["Al", 0.8499, 0.4942, 0.7772], ["O", 0.7507, 0.3448, 0.6663], ["O", 0.8486, 0.5768, 0.7196], ["O", 0.7787, 0.1461, 0.4946], ["Al", 0.3812, 0.1357, 0.5617], ["Al", 0.6168, 0.6153, 0.515], ["Al", 0.7939, 0.6783, 0.8407], ["Ga", 0.0788, 0.5259, 0.4933], ["O", 0.4911, 0.1901, 0.7726], ["O", 0.7868, 0.4645, 0.5697], ["O", 0.8388, 0.7489, 0.2427], ["O", 0.3935, 0.6731, 0.4585], ["O", 0.1677, 0.9172, 0.7839], ["O", 0.0135, 0.1434, 0.5171], ["O", 0.1353, 0.0153, 0.6208], ["O", 0.7375, 0.1272, 0.3891], ["O", 0.22, 0.7715, 0.5963], ["O", 0.6346, 0.9691, 0.8018], ["O", 0.6654, 0.1684, 0.8497], ["Al", 0.9298, 0.2186, 0.5291], ["Al", 0.5073, 0.1363, 0.8328], ["Ga", 0.9038, 0.7648, 0.3942], ["O", 0.0388, 0.592, 0.3412], ["O", 0.5638, 0.3513, 0.7017], ["O", 0.2717, 0.3108, 0.88], ["O", 0.7895, 0.4945, 0.2731], ["O", 0.8092, 0.5511, 0.8286], ["Al", 0.8574, 0.1832, 0.343], ["O", 0.7396, 0.9338, 0.7092], ["Ga", 0.6929, 0.0423, 0.7374], ["O", 0.863, 0.8515, 0.4416], ["Ga", 0.0989, 0.0935, 0.5592], ["O", 0.9686, 0.2576, 0.3936], ["O", 0.1976, 0.4828, 0.6257], ["Al", 0.6201, 0.2445, 0.7225], ["O", 0.6348, 0.83, 0.373], ["O", 0.4307, 0.4324, 0.7744], ["Al", 0.0992, 0.6564, 0.2812], ["Ga", 0.7218, 0.4782, 0.6703], ["O", 0.3279, 0.7814, 0.7874], ["O", 0.0379, 0.0273, 0.2436], ["Al", 0.3652, 0.5916, 0.5169], ["Ga", 0.8563, 0.8009, 0.6119], ["Ga", 0.0666, 0.2945, 0.6359], ["O", 0.8845, 0.1819, 0.8491], ["O", 0.6072, 0.6412, 0.4515], ["O", 0.4085, 0.9724, 0.841], ["O", 0.33, 0.2282, 0.6835], ["O", 0.6594, 0.3715, 0.3597], ["O", 0.5842, 0.5851, 0.2861], ["Al", 0.2472, 0.8585, 0.8171], ["O", 0.2537, 0.7224, 0.3022], ["O", 0.2794, 0.1872, 0.5372], ["O", 0.9731, 0.0277, 0.7793], ["Ga", 0.8492, 0.7267, 0.7322], ["Ga", 0.9799, 0.8733, 0.2711], ["Al", 0.1453, 0.8824, 0.5946], ["Al", 0.356, 0.8779, 0.3299], ["O", 0.0043, 0.8633, 0.3387], ["Ga", 0.4328, 0.4452, 0.3092], ["O", 0.7158, 0.898, 0.4943], ["O", 0.1067, 0.3113, 0.7861], ["Al", 0.8541, 0.2533, 0.4389], ["O", 0.4669, 0.5571, 0.3652], ["Al", 0.6417, 0.7761, 0.8765], ["Ga", 0.272, 0.3636, 0.815], ["Al", 0.64, 0.9883, 0.4995], ["O", 0.0742, 0.3008, 0.3], ["Al", 0.47, 0.35, 0.647], ["O", 0.2191, 0.5779, 0.5346], ["Al", 0.3041, 0.231, 0.3901], ["Ga", 0.3278, 0.5331, 0.6693], ["O", 0.1085, 0.5977, 0.4303], ["Ga", 0.4921, 0.1867, 0.4555], ["O", 0.9219, 0.9475, 0.5735], ["Ga", 0.8556, 0.8785, 0.512], ["O", 0.6063, 0.1013, 0.7072], ["O", 0.9979, 0.53, 0.6088], ["O", 0.5011, 0.6962, 0.7574], ["O", 0.6463, 0.3323, 0.4776], ["O", 0.9282, 0.2644, 0.5935], ["Ga", 0.6908, 0.8062, 0.4354], ["O", 0.845, 0.0619, 0.3071], ["Ga", 0.0673, 0.4111, 0.7455], ["O", 0.6938, 0.7472, 0.6341], ["H", 0.2366, 0.3568, 0.2703], ["H", 0.1274, 0.5304, 0.2189], ["H", 0.5827, 0.1255, 0.2923], ["H", 0.9764, 0.7056, 0.2309], ["H", 0.1592, 0.687, 0.8748], ["H", 0.8647, 0.8468, 0.9034], ["H", 0.3558, 0.5826, 0.856], ["H", 0.4599, 0.2726, 0.8853]]}, "structure_after_r2scan": {"lattice_angstrom": [[12.271, 0.0, 0.0], [-6.135, 10.627, 0.0], [0.0, 0.0, 26.34]], "sites_fractional": [["Mo", 0.2747, 0.7351, 0.0583], ["Te", 0.9386, 0.4015, 0.9918], ["Te", 0.9392, 0.4033, 0.1273], ["Mo", 0.4386, 0.0696, 0.0593], ["Te", 0.1064, 0.7362, 0.991], ["Te", 0.1092, 0.7354, 0.1265], ["Mo", 0.2735, 0.2352, 0.0591], ["Te", 0.9428, 0.9073, 0.9944], ["Te", 0.9399, 0.9017, 0.128], ["Mo", 0.4373, 0.567, 0.059], ["Te", 0.1054, 0.2352, 0.9912], ["Te", 0.1103, 0.2375, 0.1285], ["Mo", 0.6067, 0.9035, 0.0583], ["Te", 0.2715, 0.5669, 0.9901], ["Te", 0.2732, 0.5696, 0.1278], ["Mo", 0.6078, 0.4042, 0.0601], ["Te", 0.2722, 0.0687, 0.9908], ["Te", 0.2738, 0.07, 0.1286], ["Mo", 0.7732, 0.7343, 0.0595], ["Te", 0.4407, 0.4013, 0.991], ["Te", 0.4394, 0.4025, 0.128], ["Mo", 0.9402, 0.0728, 0.0614], ["Te", 0.6052, 0.7335, 0.9919], ["Te", 0.6058, 0.7356, 0.127], ["Mo", 0.7717, 0.2358, 0.0611], ["Te", 0.4405, 0.9042, 0.99], ["Te", 0.4401, 0.9024, 0.1268], ["Mo", 0.9389, 0.5697, 0.0592], ["Te", 0.6072, 0.2372, 0.992], ["Te", 0.6042, 0.2357, 0.1287], ["Mo", 0.1095, 0.904, 0.06], ["Te", 0.7731, 0.5688, 0.9909], ["Te", 0.774, 0.5702, 0.1287], ["Mo", 0.1073, 0.4023, 0.0597], ["Te", 0.7756, 0.0746, 0.9926], ["Te", 0.7695, 0.0668, 0.1288], ["O", 0.0302, 0.1342, 0.6857], ["O", 0.2907, 0.5245, 0.8301], ["Ga", 0.1585, 0.597, 0.5998], ["Ga", 0.358, 0.3274, 0.5023], ["O", 0.1312, 0.7465, 0.8527], ["Al", 0.729, 0.3488, 0.304], ["O", 0.0377, 0.7412, 0.2504], ["O", 0.0622, 0.5044, 0.2473], ["O", 0.3108, 0.9857, 0.5938], ["O", 0.3978, 0.2783, 0.3372], ["O", 0.1579, 0.2346, 0.6086], ["O", 0.2507, 0.1954, 0.7927], ["Ga", 0.9064, 0.9878, 0.7121], ["Al", 0.0478, 0.9377, 0.8057], ["O", 0.8466, 0.1658, 0.757], ["Al", 0.1444, 0.9325, 0.3698], ["O", 0.9871, 0.3465, 0.685], ["Ga", 0.7145, 0.4209, 0.4227], ["O", 0.472, 0.1181, 0.395], ["Ga", 0.882, 0.3618, 0.6355], ["Ga", 0.1142, 0.7955, 0.4837], ["O", 0.9634, 0.7359, 0.6068], ["O", 0.747, 0.6817, 0.3508], ["O", 0.2178, 0.5146, 0.3739], ["O", 0.3139, 0.4436, 0.4853], ["Ga", 0.6185, 0.3707, 0.5484], ["Al", 0.5387, 0.6005, 0.6191], ["O", 0.9579, 0.4379, 0.7883], ["O", 0.4901, 0.6199, 0.5555], ["Al", 0.1901, 0.6401, 0.3694], ["O", 0.5791, 0.2028, 0.2905], ["Ga", 0.8143, 0.2655, 0.8066], ["O", 0.6139, 0.4997, 0.6279], ["O", 0.8452, 0.5874, 0.4168], ["Al", 0.6064, 0.9661, 0.3752], ["Ga", 0.2414, 0.1498, 0.8631], ["Al", 0.5481, 0.5853, 0.78], ["O", 0.2815, 0.8286, 0.4915], ["O", 0.2465, 0.3342, 0.3942], ["Al", 0.3839, 0.8097, 0.4496], ["Ga", 0.9415, 0.0993, 0.2568], ["Al", 0.7192, 0.0536, 0.8591], ["Al", 0.5011, 0.2188, 0.3455], ["O", 0.395, 0.2679, 0.4448], ["O", 0.7592, 0.6999, 0.5409], ["O", 0.9001, 0.787, 0.7966], ["O", 0.4874, 0.2638, 0.5956], ["O", 0.4165, 0.1818, 0.8741], ["Ga", 0.6137, 0.7561, 0.6984], ["Al", 0.9535, 0.5388, 0.4005], ["Al", 0.1674, 0.1402, 0.6587], ["O", 0.1747, 0.0723, 0.3946], ["O", 0.5424, 0.933, 0.4401], ["Ga", 0.3915, 0.2589, 0.7523], ["O", 0.2277, 0.5249, 0.7281], ["Ga", 0.7371, 0.6086, 0.2825], ["Ga", 0.3593, 0.8907, 0.5558], ["O", 0.5252, 0.4398, 0.5251], ["O", 0.7934, 0.7702, 0.8938], ["O", 0.4018, 0.4503, 0.644], ["Al", 0.9635, 0.1584, 0.7976], ["O", 0.3135, 0.7867, 0.3906], ["O", 0.9433, 0.2229, 0.2165], ["O", 0.2931, 0.4005, 0.27], ["Ga", 0.3316, 0.6358, 0.7762], ["O", 0.4522, 0.1006, 0.5156], ["O", 0.2596, 0.9448, 0.329], ["Al", 0.9719, 0.3366, 0.2613], ["O", 0.6306, 0.6485, 0.8368], ["O", 0.0105, 0.6288, 0.5152], ["O", 0.8427, 0.3019, 0.3031], ["O", 0.101, 0.8964, 0.5306], ["O", 0.964, 0.3482, 0.492], ["O", 0.0705, 0.8076, 0.4185], ["Al", 0.9196, 0.5956, 0.5714], ["Ga", 0.4689, 0.8596, 0.8298], ["O", 0.9075, 0.8476, 0.6867], ["Al", 0.6009, 0.6736, 0.344], ["O", 0.8431, 0.3802, 0.4149], ["O", 0.4781, 0.7411, 0.8673], ["O", 0.4658, 0.6765, 0.6581], ["O", 0.6684, 0.6486, 0.7324], ["O", 0.7075, 0.9311, 0.8929], ["O", 0.5086, 0.9035, 0.5428], ["Ga", 0.343, 0.5145, 0.4172], ["O", 0.0965, 0.0034, 0.8659], ["Ga", 0.1162, 0.342, 0.3669], ["O", 0.7287, 0.3284, 0.7693], ["O", 0.5084, 0.9521, 0.3254], ["Al", 0.8427, 0.4883, 0.7773], ["O", 0.74, 0.3354, 0.6662], ["O", 0.8407, 0.5688, 0.7188], ["O", 0.7685, 0.137, 0.4949], ["Al", 0.3711, 0.1283, 0.563], ["Al", 0.6054, 0.6062, 0.5158], ["Al", 0.791, 0.6774, 0.8419], ["Ga", 0.0681, 0.5178, 0.494], ["O", 0.4841, 0.183, 0.7729], ["O", 0.775, 0.4583, 0.5715], ["O", 0.8217, 0.746, 0.2436], ["O", 0.3833, 0.6664, 0.4595], ["O", 0.1655, 0.9173, 0.7783], ["O", 0.0071, 0.1413, 0.5188], ["O", 0.1262, 0.0081, 0.6209], ["O", 0.7343, 0.1207, 0.3881], ["O", 0.2102, 0.7634, 0.5967], ["O", 0.6288, 0.9633, 0.8031], ["O", 0.6587, 0.1632, 0.8497], ["Al", 0.9193, 0.2123, 0.53], ["Al", 0.5006, 0.1299, 0.8334], ["Ga", 0.8927, 0.7541, 0.3937], ["O", 0.0281, 0.5841, 0.3418], ["O", 0.555, 0.3435, 0.7023], ["O", 0.2637, 0.3023, 0.8815], ["O", 0.7767, 0.4873, 0.2727], ["O", 0.7994, 0.5469, 0.8271], ["Al", 0.861, 0.1806, 0.3419], ["O", 0.7309, 0.9261, 0.7103], ["Ga", 0.685, 0.0353, 0.7387], ["O", 0.8524, 0.8397, 0.442], ["Ga", 0.0889, 0.087, 0.5601], ["O", 0.9623, 0.2496, 0.3974], ["O", 0.1885, 0.4764, 0.6269], ["Al", 0.6119, 0.2369, 0.723], ["O", 0.6257, 0.8206, 0.3729], ["O", 0.4256, 0.4266, 0.7759], ["Al", 0.088, 0.6471, 0.2814], ["Ga", 0.7123, 0.4696, 0.6706], ["O", 0.3272, 0.7785, 0.7854], ["O", 0.029, 0.0209, 0.247], ["Al", 0.3554, 0.5854, 0.518], ["Ga", 0.848, 0.7948, 0.6131], ["Ga", 0.0573, 0.2865, 0.6368], ["O", 0.8779, 0.1761, 0.8493], ["O", 0.5951, 0.6325, 0.4526], ["O", 0.3996, 0.9654, 0.8403], ["O", 0.3208, 0.2213, 0.6847], ["O", 0.647, 0.3619, 0.3595], ["O", 0.5695, 0.5738, 0.2867], ["Al", 0.2423, 0.8549, 0.8118], ["O", 0.2423, 0.7164, 0.3034], ["O", 0.2685, 0.1783, 0.5381], ["O", 0.9674, 0.0218, 0.7798], ["Ga", 0.8431, 0.7192, 0.7329], ["Ga", 0.9672, 0.8633, 0.2711], ["Al", 0.1354, 0.8743, 0.5948], ["Al", 0.3461, 0.871, 0.331], ["O", 0.994, 0.8535, 0.3389], ["Ga", 0.4208, 0.4344, 0.312], ["O", 0.7068, 0.8888, 0.4944], ["O", 0.1004, 0.3046, 0.7866], ["Al", 0.8428, 0.2424, 0.4386], ["O", 0.4576, 0.5488, 0.3668], ["Al", 0.6346, 0.7706, 0.8808], ["Ga", 0.2657, 0.3565, 0.8168], ["Al", 0.6311, 0.9792, 0.499], ["O", 0.0372, 0.278, 0.3065], ["Al", 0.4603, 0.3438, 0.6483], ["O", 0.2086, 0.57, 0.5355], ["Al", 0.2911, 0.2213, 0.3919], ["Ga", 0.3191, 0.5273, 0.6705], ["O", 0.0971, 0.5885, 0.431], ["Ga", 0.482, 0.1794, 0.4566], ["O", 0.9124, 0.9387, 0.5729], ["Ga", 0.8442, 0.8654, 0.5121], ["O", 0.5986, 0.0938, 0.7079], ["O", 0.9875, 0.5216, 0.6096], ["O", 0.4946, 0.6877, 0.7581], ["O", 0.6359, 0.3256, 0.4783], ["O", 0.918, 0.2558, 0.595], ["Ga", 0.6811, 0.7969, 0.4353], ["O", 0.8241, 0.0485, 0.306], ["Ga", 0.0607, 0.405, 0.7468], ["O", 0.6856, 0.7404, 0.6353], ["H", 0.2372, 0.3113, 0.2664], ["H", 0.1326, 0.5226, 0.225], ["H", 0.5713, 0.1191, 0.2893], ["H", 0.9673, 0.6942, 0.2274], ["H", 0.1438, 0.6936, 0.8758], ["H", 0.866, 0.8455, 0.9066], ["H", 0.3463, 0.5756, 0.858], ["H", 0.4578, 0.2634, 0.8904]]}, "definitions": "The barrier for holes is the channel's valence edge less the insulator's, and that for electrons is the insulator's conduction edge less the channel's. By our own rule, the glass's valence edge passes over one filled level for every 20 anions, which in oxides usually puts it 0.2 to 0.7 eV under the highest, and with nitrogen can put it further. Its conduction edge passes over up to as many empty levels that are spread over fewer than ten atoms.", "run_times": ["r²SCAN and HSE06 on the channel in our DFT code, 2 runs (3 to 12 atoms): 17 to 235 s each on 16 vCPUs (AMD EPYC, Intel Xeon).", "melt, quench and vibrations of the glass with PET-MAD, 6 runs (125 atoms): 2,563 to 3,198 s each on 4 vCPUs (AMD EPYC).", "r²SCAN relaxation of the glass in our DFT code, 6 runs (125 atoms): 83 to 258 s each on 16 vCPUs (AMD EPYC).", "levels of the glass in our DFT code, once with HSE06 and twice with dielectric-dependent PBE0, 6 runs (125 atoms): 264 to 330 s each on 16 vCPUs (AMD EPYC).", "melt and quench of the film with PET-MAD, 16 runs (182 atoms): 2,465 to 5,825 s each on 4 vCPUs (AMD EPYC).", "relaxation of the sheet on the film with PET-MAD and D3, 16 runs (218 atoms): 410 to 1,453 s each on 4 vCPUs (AMD EPYC).", "r²SCAN+rVV10 relaxation of the stack in our DFT code, 16 runs (218 atoms): 96 to 310 s each on 16 vCPUs (AMD EPYC, Intel Xeon)."]}